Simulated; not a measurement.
{"formula": "HgCd4Se5", "space_group": "R3m", "property": "surface energy and band edges", "of": {"face": "(1 0 -1 1)", "terminations": ["half a plane of Cd, with Se at 0.56 Å, Cd at 0.75 Å, Se at 1.31 Å, Cd at 1.49 Å, Se at 2.05 Å and Cd at 2.24 Å beneath it as cut", "half a plane of Cd, with Se at 0.19 Å and Hg at 0.75 Å beneath it as cut"]}, "method": {"name": "r²SCAN+rVV10 on a slab", "program": "dft"}, "notes": ["The cut leaves half of one plane on each side, and a face that ends in a whole plane can have very different values.", "The cut breaks 6.5 Cd–Se (2.64 Å) and 2.6 Hg–Se (2.66 Å) bonds per nm², for the two new faces together.", "The slab's two sides differ, so its energy and stress are their means, and any pair of numbers is in the order of the terminations.", "The slab is bare and stoichiometric. A learned potential (PET-OMat) chose its cut.", "The values leave out spin–orbit coupling."], "caution": "Some of these results are doubtful; see the notes after them.", "values": {"mean_surface_energy_J_per_m2": null, "ionisation_energy_eV": null, "electron_affinity_eV": null}, "structure": {"cell": {"a": 4.322, "c": 52.879}, "sites": [["Hg", "3a", 0, 0, 0], ["Cd", "3a", 0, 0, 0.1997], ["Cd", "3a", 0, 0, 0.4], ["Cd", "3a", 0, 0, 0.5995], ["Cd", "3a", 0, 0, 0.7999], ["Se", "3a", 0, 0, 0.0503], ["Se", "3a", 0, 0, 0.2497], ["Se", "3a", 0, 0, 0.45], ["Se", "3a", 0, 0, 0.6494], ["Se", "3a", 0, 0, 0.8499]], "relaxed_in": "r²SCAN+rVV10", "starting_structure": "a calculated one from the Alexandria database", "slab": {"atoms": 100, "thickness_A": 18.7, "surface_cell": {"a": 8.64, "b": 17.8, "gamma": 97.0}}}, "ground_state": {"method": "r²SCAN+rVV10", "program": "dft", "energy_above_hull_meV_per_atom": 7, "magnetic_order": "none"}, "notes_on_the_results": {"notes": ["As cut, the slab seems to have an electric field inside, from a polar cut or from charge that passes between its sides, and it wasn't relaxed. Another termination of this face needn't have one. Such a field tilts a slab's levels, and makes its energy depend on its thickness. So its figures are unreliable, and none is given as a value.", "The remaining notes are on the crystal's structure and ground state.", "In r²SCAN+rVV10, a gap as narrow as this crystal's is often half the real one, or less."], "on_the_method": {"known_error": "None applies, since it gives no value."}}, "run_times": {"this_property": ["The learned potential PET-OMat, first guess at the structure, which DFT may not use (10 atoms): 9 s on 4 vCPUs (AMD EPYC).", "The learned potential PET-OMat, screening and relaxations of candidate slabs, 4 runs (at most 128 atoms): from 32 s (1 face) to 4.1 min (14 faces) on 16 vCPUs, summing to 9.1 min.", "r²SCAN+rVV10 relaxation in a fixed cell, 4 runs (6 k-points, cell with vacuum): from 69 s (50 atoms, 4 steps) to 3.3 min (80 atoms, 7 steps) on 16 vCPUs (AMD EPYC), summing to 8.1 min.", "r²SCAN+rVV10 single point, 20 runs: from 14 s (10 atoms, 112 k-points) to 10 min (100 atoms, 28 k-points, cell with vacuum) on 16 vCPUs (AMD EPYC), summing to 42 min.", "r²SCAN+rVV10 single point, 3 runs (10 atoms): from 27 s (128 k-points) to 41 s (140 k-points) on 4 vCPUs (AMD EPYC), summing to 1.7 min.", "r²SCAN+rVV10 single point with band energies, 2 runs (80 atoms, cell with vacuum): 5.2 min (8 k-points, bands at 17 k-points) and 5.3 min (7 k-points, bands at 15 k-points) on 16 vCPUs (AMD EPYC).", "r²SCAN+rVV10 single point with band energies, 2 runs (10 atoms, bands at 1 k-point): 14 s (64 k-points) and 15 s (100 k-points) on 4 vCPUs (AMD EPYC).", "HSE06 single point (10 atoms, 64 k-points): 31 s on 16 vCPUs (AMD EPYC).", "HSE06 single point, 2 runs (50 atoms, cell with vacuum): 4.2 min (3 k-points) and 5.3 min (4 k-points) on 16 vCPUs (AMD EPYC).", "Together these used 21 vCPU-hours.", "These runs were for 6 cuts of its faces together."]}}